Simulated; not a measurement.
{"formula": "ZnAs2", "space_group": "P4_32_12", "property": "point defect", "of": {"defect": "Te on As's site", "site": ["As", "8b", 0.004, 0.9796, 0.8736]}, "method": {"name": "HSE06 supercell at one k-point, with the atoms held where r²SCAN left them after a search in PBEsol, and corrected for its size", "program": "VASP 6.6.1, with our DFT code for the band gap and the permittivities, and pydefect 0.10.1 for the correction"}, "notes": ["Charges from +1 to −1 were calculated, in a supercell of 96 atoms whose images lie 10.8 Å apart. There, at one mean-value k-point, away from Γ, VASP relaxed eleven defect structures with PBEsol, and then, with r²SCAN, the best at each charge that the defect held. A relaxation stops, often at its first step in the second functional, once it is predicted to gain under 4 meV more in the first or 8 meV in the second, and that gain is counted. One that runs out of steps may have up to 50 meV left. The size correction (after Kumagai and Oba) uses a static permittivity of 11.2 to 12.0 by axis. Of two sites it is on the one that is lowest at a charge of +1, by 0.02 eV in PBEsol. Its other charges were started only there, and on another site its levels may differ.", "Only the nearest neighbours are listed, so longer bonds may be left out.", "The remaining notes are on the crystal's structure and ground state.", "The gap in r²SCAN is typically 20 to 30% too narrow, by our tests."], "caution": "Some of these results are doubtful; see the notes after them.", "structure": {"cell": {"a": 5.378, "c": 19.338}, "sites": [["Zn", "8b", 0.14, 0.3498, 0.1983], ["As", "8b", 0.004, 0.9796, 0.8736], ["As", "8b", 0.1728, 0.6886, 0.4455]], "relaxed_in": "r²SCAN", "starting_structure": "a guess, made by putting other elements into another crystal's structure, and relaxing or resizing it with learned potentials"}, "values": {"host_band_gap_eV": 1.73, "stable_charges": [1, 0], "further_charges_may_be_stable": true, "transition_levels": [{"charges": "+1/0", "above_valence_band_eV": null, "below_conduction_band_eV": null}]}, "ground_state": {"method": "r²SCAN", "program": "our DFT code", "energy_above_hull_meV_per_atom": 0, "magnetic_order": "none"}, "notes_on_the_results": {"notes": ["VASP then ran HSE06 on two of the defect's structures and on the perfect cell, with the atoms held. Those are the states that were stable in r²SCAN or might become so, and the hybrid hasn't tested any other charge. The valence-band top is the perfect cell's highest level, moved by r²SCAN's step from its k-point to the true top, and the gap of 1.7 eV is HSE06's by our DFT code.", "A carrier is widely spread in the hybrid. In so small a cell its exchange with itself and the size correction then make its level too deep, so that isn't settled.", "As the Fermi level rises through the gap, the defect's charge goes from +1 to 0. (+1/0) isn't settled, and came out 1.45 eV above the valence-band top and 0.29 eV below the conduction-band bottom. No negative state was found to be stable in the gap.", "Counting from the valence-band top, the study from r²SCAN's energies, in the same gap, has (+1/0) at 1.48 eV.", "At a charge of +1, it has 2 As at 2.58 to 2.65 Å and 2 Zn at 2.68 to 2.72 Å, where As had 2 As at 2.40 to 2.45 Å and 2 Zn at 2.47 Å. At a charge of 0, with one unpaired electron and 32% of the atoms' spin on one As and one Te, it has 2 As at 2.64 Å and 2 Zn at 2.66 to 2.71 Å, where As had 2 As at 2.40 to 2.45 Å and 2 Zn at 2.47 Å.", "At a charge of 0 a carrier has a wide orbital, which in so small a cell gains up to 0.06 eV too much by exchange with itself, so it may be bound that much less.", "At a charge of −1 the extra electrons spread widely from each of the search's usual starting structures that settled in PBEsol, whose conduction band lies too low. So four distorted starting structures were relaxed again at a k-point where that band lies 0.27 eV higher. The lowest structure that kept those electrons localised gave no such state back at the usual k-point, with its atoms held. A DX centre isn't ruled out.", "Another form of this crystal is 4 meV per atom lower, so this one may be unstable to a distortion that this supercell can't hold."], "on_the_method": {"known_error": "Twenty donors' levels were 0.13 eV from measured ones on average, but the eight deeper than 0.1 eV were 0.3 off and the worst 1.2."}}, "run_times": {"this_property": ["Our DFT code, r²SCAN single point (24 atoms, 18 k-points): 18 s on 4 vCPUs (AMD EPYC).", "Our DFT code, HSE06 single point with band energies (24 atoms, 36 k-points, bands at 2 k-points): 3.9 min on 32 vCPUs (AMD EPYC).", "Our DFT code, r²SCAN single point with band energies (24 atoms, 36 k-points, bands at 4 k-points): 36 s on 4 vCPUs (AMD EPYC).", "Our DFT code, r²SCAN DFPT Γ-point phonons, permittivity and Born charges with their ground state (24 atoms, 50 k-points, 144-point k-mesh for the density and further k-points of its own for the field's response): 5.0 min on 16 vCPUs (AMD EPYC).", "pydefect, finite-size charge corrections, 13 runs: 2 to 3 s each on 4 vCPUs (AMD EPYC), summing to 36 s.", "Its runs, timed or not, include those on the perfect crystal, and the semilocal search for the defect's structures."]}}